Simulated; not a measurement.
{"formula": "C7H8ClNO2", "space_group": "P2_1/c", "property": "spin–orbit splittings at the band edges", "method": {"name": "r²SCAN with spin–orbit coupling", "program": "dft", "known_error": "In our tests on 11 semiconductors with no atom heavier than tellurium, r²SCAN's split-off energies were typically 5% under the measured ones (in Carrier and Wei, arXiv:cond-mat/0403409), while its gaps are usually too narrow, and its spin splittings have had only one test against measurement (Sakano et al., arXiv:1205.3005)."}, "notes": ["The bands, and so the gap, were made self-consistent with spin–orbit coupling, with no atom moved.", "The crystal has an inversion, which with time reversal keeps every level twofold, so no band's spins are split.", "Coordinates of k are in the reciprocal axes of the conventional cell.", "The remaining notes are on the crystal's structure and ground state.", "In a crystal of molecules, the gap in r²SCAN+rVV10 was typically 35 to 45% narrower than by G₀W₀ in our tests."], "values": {"r²SCAN_gap_without_the_coupling_eV": 3.67, "r²SCAN_gap_with_the_coupling_eV": 3.67, "valence_top_at": "near k = (0, 0.42, 0)", "conduction_bottom_at": "zone-boundary point k = (0.5, 0, 0)", "valence_spin_splitting_meV": 0, "valence_spin_splitting_coefficient_α_eV_Å": 0, "conduction_spin_splitting_meV": 0, "conduction_spin_splitting_coefficient_α_eV_Å": 0}, "structure": {"cell": {"a": 5.594, "b": 8.087, "c": 16.463, "beta": 98.12}, "sites": [["C", "4e", 0.0337, 0.123, 0.1311], ["C", "4e", 0.0752, 0.7119, 0.0157], ["C", "4e", 0.138, 0.1966, 0.0002], ["C", "4e", 0.1353, 0.6363, 0.0979], ["C", "4e", 0.1751, 0.7177, 0.3823], ["C", "4e", 0.194, 0.1142, 0.0741], ["C", "4e", 0.2287, 0.6983, 0.9562], ["H", "4e", 0.0464, 0.43, 0.2972], ["H", "4e", 0.0539, 0.0926, 0.2574], ["H", "4e", 0.2525, -0.0258, 0.2138], ["H", "4e", 0.2563, 0.19, 0.9535], ["H", "4e", 0.2955, 0.7237, 0.3361], ["H", "4e", 0.3574, 0.0411, 0.0875], ["H", "4e", 0.3452, 0.4844, 0.1622], ["H", "4e", 0.3913, 0.6244, 0.9678], ["O", "4e", 0.0236, 0.6739, 0.1542], ["O", "4e", 0.3152, 0.5302, 0.1049], ["N", "4e", 0.0791, 0.025, 0.2055], ["Cl", "4e", 0.414, 0.1411, 0.7683]], "relaxed_in": "r²SCAN+rVV10", "starting_structure": "a measured one from the Crystallography Open Database"}, "ground_state": {"method": "r²SCAN+rVV10", "program": "dft", "energy_above_hull_meV_per_atom": 168, "magnetic_order": "none"}, "notes_on_the_results": {"notes": ["Without the coupling, neither edge is a threefold level that lies clear of the other bands, so no split-off energy is given.", "The remaining notes are on the crystal's structure and ground state.", "Its volume ends 6% smaller than in the measured structure from which it began. The calculation leaves out thermal and zero-point expansion."]}, "run_times": {"this_property": ["r²SCAN single point, 2 runs (76 atoms): 16 s (16 k-points) and 29 s (56 k-points) on 16 vCPUs (Intel Xeon).", "r²SCAN single point with band energies, 3 runs (76 atoms, 16 k-points): from 18 s (bands at 57 k-points) to 31 s (bands at 37 k-points) on 16 vCPUs, summing to 78 s.", "r²SCAN+SOC single point with band energies (76 atoms, 16 k-points, with a search for the band edges over many further k-points): 40 s on 16 vCPUs (Intel Xeon).", "Together these used 43 vCPU-minutes."]}}